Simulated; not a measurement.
{"formula": "Pt5Cu4Zn", "space_group": "P4/mmm", "property": "optical response and colour of a metal", "method": {"name": "r²SCAN", "program": "dft", "known_error": "In our tests on 21 metals, its reflectance near 633 nm missed the measured one by 4 percentage points in the median, but by 19 to 28 in copper, TiN and AuAl₂, and in an earlier test by 38 in VN."}, "notes": ["The spectrum is that of independent particles, without local fields or spin–orbit coupling. The free electrons' damping isn't calculated, but taken as 0.1 eV. The transitions between bands are smeared by 0.1 eV, and their lifetimes, which would smooth peaks and dips, are left out.", "A reflectance is a flat surface's at normal incidence, and the colour is that of its mirror reflection in daylight. They and ε are means over polarisations. The film is free-standing and has that mean ε, and the sunlight is AM1.5G. The sphere is far smaller than the wavelength, and a value for a range is a mean over photon energy.", "r²SCAN puts the filled d bands of Cu too high, so any transitions from them begin too low, in a true metal by some tenths of an eV.", "The lowest plasmon is taken as the first energy at which ε₁ rises through zero with an ε₂ under 2, or under 5 if that zero is sharp."], "structure": {"cell": {"a": 2.779, "c": 17.612}, "sites": [["Pt", "1a", 0, 0, 0], ["Pt", "2g", 0, 0, 0.1989], ["Pt", "2g", 0, 0, 0.3988], ["Cu", "2h", 0.5, 0.5, 0.0994], ["Cu", "2h", 0.5, 0.5, 0.2981], ["Zn", "1d", 0.5, 0.5, 0.5]], "relaxed_in": "r²SCAN", "starting_structure": "a calculated one from the Alexandria database"}, "values": {"unscreened_plasma_energy_of_free_electrons_eV": 6.65, "least_unscreened_plasma_energy_over_polarisations_eV": 5.82, "polarisation_of_plasmon_and_onset": "across c", "lowest_plasmon_eV": null, "interband_onset_eV": null, "reflectance_percent": {"450 nm": 54, "550 nm": 57, "633 nm": 64, "650 nm": 65}, "permittivity_at_633_nm": {"ε1": -9.3, "ε2": 15}, "interband_ε2": {"0.5 eV": 57, "0.75 eV": 36, "1 eV": 29, "1.25 eV": 26, "1.5 eV": 21, "2 eV": 14, "3 eV": 13, "5 eV": 5.2}, "plasmonic_quality_−ε1/ε2_at_633_nm": 0.63, "colour_CIELAB": {"L*": 81, "a*": 4, "b*": 3, "C*": 5}, "sunlight_absorbed_by_an_opaque_piece_percent": 31, "daylight_through_a_10_nm_film_percent": 29, "width_of_hyperbolic_range_eV": 0.0, "absorption_of_a_small_sphere_in_water_um2_per_um3": {"400 to 700 nm": 18, "700 to 1350 nm": 4.2}, "mean_interband_ε2_from_800_to_2500_nm": 31}, "ground_state": {"method": "r²SCAN", "program": "dft", "energy_above_hull_meV_per_atom": 22, "magnetic_order": "none"}, "notes_on_the_results": {"notes": ["The free electrons' plasma energy is 6.65 eV (7.0 across c and 5.8 along c). The plasmon is given for light polarised across c, where the crystal conducts best. That polarisation's ε₁ first rises through zero at 5.39 eV, but with an ε₂ of 5.6 that is too damped to count as a plasmon. That polarisation has no plasmon up to 24 eV.", "For light polarised across c, the ε₂ of the transitions between bands is already over 1 at 0.3 eV, the lowest energy that is looked at, so no onset is given.", "At 633 nm, depending on the polarisation, it reflects 61% across c and 70% along c, a contrast of 9 points.", "The absorption of a small sphere of it in water has no strong, clear peak between 0.5 and 5 eV, but rises to 78 μm² per μm³ by 5 eV. The sphere's plasmon needs ε₁ near −3.5 and a small ε₂.", "From 5.48 eV to 6.79 eV, ε₁ is negative for one polarisation and positive for another, and that is the widest of several such stretches. But to count as hyperbolic it has to be larger in size than ε₂ in both, and no such range is 0.05 eV wide. Within that stretch it comes nearest at 6.12 eV, where ε is −0.42 + 5.3i across c and 0.47 + 5.0i along c."]}, "run_times": {"this_property": ["r²SCAN single point with independent-particle optics (10 atoms, 484 k-points, 242-point k-mesh for the optics, 162 bands, k·p interpolation between the k-points): 3.1 min on 4 vCPUs (AMD EPYC)."]}}